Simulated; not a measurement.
{"formula": "Sr2RhAu3Sn4", "space_group": "P-4m2", "property": "Mössbauer parameters", "of": {"nucleus": "197Au"}, "method": {"name": "r²SCAN", "program": "dft", "known_error": "Those of linear gold(I) were 11 to 38% too small, and those of square-planar gold(III) up to 1.9 mm/s off, most of all where the measured one is near zero."}, "notes": ["Spin–orbit coupling is left out, which can move the gradients at and beside Au and Sn. In our tests it moved some heavy elements' by next to nothing, and Bi's in Bi₂Se₃ by over half.", "The line was fitted to shifts from −1.47 to +2.45 mm/s, so one outside that range may be further off."], "structure": {"cell": {"a": 4.663, "c": 11.24}, "sites": [["Sr", "2g", 0, 0.5, 0.2407], ["Rh", "1a", 0, 0, 0], ["Au", "1b", 0.5, 0.5, 0], ["Au", "2g", 0, 0.5, 0.6418], ["Sn", "1c", 0.5, 0.5, 0.5], ["Sn", "1d", 0, 0, 0.5], ["Sn", "2g", 0, 0.5, 0.8816]], "relaxed_in": "r²SCAN", "starting_structure": "a calculated one from the Alexandria database"}, "values": {"sites": {"Au1": {"isomer_shift_mm_per_s": null, "quadrupole_splitting_mm_per_s": 0.67, "Vzz_1e21_V_per_m2": 6.27, "asymmetry": 0, "Vzz_axis": "along c"}, "Au2": {"isomer_shift_mm_per_s": null, "quadrupole_splitting_mm_per_s": -0.5, "Vzz_1e21_V_per_m2": -4.67, "asymmetry": 0.31, "Vzz_axis": "along c (towards a neighbouring Sn)"}}}, "ground_state": {"method": "r²SCAN", "program": "dft", "energy_above_hull_meV_per_atom": 52, "magnetic_order": "none"}, "notes_on_the_results": {"notes": ["The parameters are for atoms at rest. Velocities are for the γ ray of 77.3 keV. The splitting has the sign of eQVzz, for the ground level's tabulated quadrupole moment Q of +547 mb (Stone, IAEA, INDC(NDS)-0833, 2021). A site's number counts its element's sites in the structure's order.", "At Au1 the isomer shift comes out as +2.86 mm/s.", "At Au2 the isomer shift comes out as +3.44 mm/s.", "By Löwdin's projections in the DFT code, Au1's d orbitals hold 9.62 electrons, and dxy + dx²−y² − (dxz + dyz)/2 − dz² is −0.01, with z along the axis of Vzz; Au2's d orbitals hold 9.63 electrons, and dxy + dx²−y² − (dxz + dyz)/2 − dz² is 0.00, with z along the axis of Vzz. These counts move charge from anions to cations, so they compare only between sites with like neighbours, and to about 0.03 electron. A positive imbalance makes Vzz more positive, but uneven p orbitals, which aren't counted, often outweigh it.", "The isomer shift is against a source in Pt, from the density at the nucleus by a straight line that is fitted to the measured shifts of 12 sites. It misses those by nearly a fifth of their range, so the shift isn't given as a value."]}, "run_times": {"this_property": ["r²SCAN single point with electric field gradients (10 atoms, 1,620 k-points): 2.9 min on 4 vCPUs (Intel Xeon).", "r²SCAN single point with electric field gradients on a coarser k-mesh as a check (10 atoms, 768 k-points): 69 s on 4 vCPUs (Intel Xeon).", "r²SCAN single point (10 atoms, 384 k-points): 44 s on 4 vCPUs (AMD EPYC).", "Together these used 19 vCPU-minutes."]}}